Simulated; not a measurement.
{"formula": "InGa3O6", "space_group": "Cm", "property": "point defect", "of": {"defect": "Sn on In's site"}, "method": {"name": "r²SCAN supercell at one k-point, searched from several starting structures in PBEsol, corrected for its size, and set against HSE06's band edges", "program": "VASP 6.6.1, with our DFT code for the band edges and the permittivity, and pydefect 0.10.1 for the correction", "known_error": "Twenty donors' levels were 0.15 eV from measured ones on average, but the seven deeper than 0.1 eV were 0.4 off and the worst 1.4; formation energies were 0.5 eV off for Schottky and Frenkel pairs, nearly all in halides, and a like calculation of neutral oxygen vacancies was 0.8 eV off."}, "notes": ["Charges from +1 to −1 were calculated, in a supercell of 90 atoms whose images lie 9.5 Å apart. There, at one mean-value k-point, away from Γ, VASP relaxed ten defect structures with PBEsol, and then, with r²SCAN, the best at each charge that the defect held. A relaxation stops, often at its first step in the second functional, once it is predicted to gain under 4 meV more in the first or 8 meV in the second, and that gain is counted. One that runs out of steps may have up to 50 meV left. The size correction (after Kumagai and Oba) uses a static permittivity of 10.1 to 19.0 by axis.", "The remaining notes are on the crystal's structure and ground state.", "The gap of an oxide of Zn, Cd, In or tetravalent Sn in r²SCAN is often half the real one."], "caution": "Some of these results are doubtful; see the notes after them.", "structure": {"cell": {"a": 11.506, "b": 3.174, "c": 6.763, "beta": 109.02}, "sites": [["In", "2a", 0, 0, 0], ["Ga", "2a", 0.2506, 0, 0.656], ["Ga", "2a", 0.4943, 0, 0.5226], ["Ga", "2a", 0.7876, 0, 0.2452], ["O", "2a", 0.3602, 0, 0.9164], ["O", "2a", 0.3065, 0, 0.4133], ["O", "2a", 0.6669, 0, 0.5822], ["O", "2a", 0.6329, 0, 0.074], ["O", "2a", 0.9572, 0, 0.291], ["O", "2a", 0.9924, 0, 0.6826]], "relaxed_in": "r²SCAN", "starting_structure": "a calculated one from the Alexandria database"}, "values": {"host_band_gap_eV": 3.35, "stable_charges": [1, 0], "transition_levels": [{"charges": "+1/0", "above_valence_band_eV": 3.33, "below_conduction_band_eV": 0.02, "kind": "shallow donor"}], "formation_energy_with_fermi_level_at_valence_band_top_eV": {"+1": -3.25, "0": 0.08}, "formation_energy_with_fermi_level_in_mid_gap_eV": -1.57, "growth_for_these_energies": {"favours_the_defect": "most", "chemical_potentials_from_elements_at_0_K_eV": {"Sn": 0.0, "In": -0.43}, "in_equilibrium_with": ["the phases into which the crystal would decompose, in its place", "elemental Sn", "solid Ga₂O₃ from the Materials Project", "solid InGaO₃ from the Materials Project", "solid SnO₂ from the Materials Project"]}}, "ground_state": {"method": "r²SCAN", "program": "our DFT code", "energy_above_hull_meV_per_atom": 96, "magnetic_order": "none"}, "notes_on_the_results": {"notes": ["The perfect crystal gains by a distortion that a defect or a carrier set off in another calculation, so it is probably unstable at 0 K, and these numbers are for the undistorted form.", "Aligned by the mean electrostatic potential, HSE06's valence-band top lies 0.72 eV below r²SCAN's, and its conduction-band bottom 0.29 eV above r²SCAN's, whose gap is 2.33 eV with the supercell's settings. Unless it is said below, a deep level stays put while those edges move, so its depth changes by that edge's shift.", "The level (+1/0) is shallow: no deeper state of its electron was found by a search that began in PBEsol, and a hydrogen-like model with a calculated band mass of 0.25 free-electron masses binds it by roughly 0.019 eV.", "At a charge of +1, it has 6 O at 2.05 to 2.10 Å, where In had 6 O at 2.12 to 2.20 Å.", "These energies put the crystal 96 meV per atom above its competing phases of other formulas, so it is taken as level with them, which narrows the chemical potentials' range or fixes them.", "At a charge of −1 the extra electrons spread widely from each of the search's usual starting structures that settled in PBEsol, whose conduction band lies too low. So four distorted starting structures were relaxed again at a k-point where that band lies 1.08 eV higher. None gave a settled structure with those electrons localised in the gap. A DX centre isn't ruled out.", "O₂ is taken as no richer than at 1000 K and 1 bar, and all else is at 0 K. With the Fermi level less than 3.25 eV above the valence-band top its energy is below zero, so it would form until it had pushed the Fermi level back. No growth is in equilibrium with so unstable a crystal. Its own atoms' chemical potentials are on average 0.10 eV higher than those that are used, and one element's may be many times that, which would shift the formation energies, but not the levels.", "Only the nearest neighbours are listed, so longer bonds may be left out. HSE06 often makes so wide a gap too narrow, by a few tenths of an eV or, in the widest, by over 2 eV, so levels may lie further from one edge or both than is given, and one just inside the true gap may be missed. The edges' error also passes into the formation energies of charged states, and of those with a shallow or localised carrier.", "The remaining notes are on the crystal's structure and ground state.", "The crystal's relaxation moved far from the starting structure."]}, "run_times": {"this_property": ["Our DFT code, r²SCAN single point (10 atoms, 96 k-points): 8 s on 4 vCPUs (AMD EPYC).", "Our DFT code, HSE06 single point with band energies (10 atoms, 96 k-points, bands at 3 k-points): 15 min on 16 vCPUs (AMD EPYC).", "Our DFT code, r²SCAN single point with band energies (10 atoms, 225 k-points, bands at 4 k-points): 11 s on 4 vCPUs (AMD EPYC).", "Our DFT code, r²SCAN DFPT Γ-point phonons, permittivity and Born charges with their ground state (10 atoms, 135 k-points, further k-points of its own for the field's response): 41 s on 16 vCPUs (AMD EPYC).", "pydefect, finite-size charge corrections, 9 runs: 2 to 4 s each on 4 vCPUs (Intel Xeon), summing to 22 s.", "Its runs, timed or not, include those on the perfect crystal, and any on an element, but not those behind its hull of competing phases."]}}